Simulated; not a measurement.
{"formula": "Zr2Ti4C3S3", "space_group": "C2/c", "property": "orbital make-up of the electronic states", "method": {"name": "r²SCAN, with Löwdin's projections of the states", "program": "our DFT code", "known_error": "In our tests on 61 crystals, our DFT code and VASP agreed within 0.05 eV on a centre and 1 point on a share nine times in ten, but another choice of orbitals often changes a share by 10 to 60% of itself, and typically moves a centre by 0.1 eV, or by 0.3 for an early metal's d and 0.7 for a metal's p."}, "notes": ["Our DFT code projects the states on free atoms' orbitals, made orthogonal by Löwdin's method, and our own script averages over energy, so counts and shares are approximate.", "A shell's centre is the mean energy of the middle 80% of its filled states, over all its element's atoms, and its marks are the means around their 10% and 90% points. Its count includes its share of the bonds, so a formally empty shell has one too.", "Energies are from the Fermi level, and states are counted down to −17 eV. A shell may have gaps between its marks, so its centre is a mean and needn't be a level. Weight in a distant band can pull a mark far out, and the centre too.", "Densities of states are of both spins, and are converged to about 5%, except beside narrow peaks and in dips. Those at the Fermi level are averaged over about 0.1 eV, so beside a steep edge they take in its tail.", "The rest of the states lies in shells that aren't named, such as most elements' outer s, or in no orbital, as between the atoms. Most metals' empty p shells aren't projected on, so their neighbours' counts and shares take in part of that weight."], "structure": {"cell": {"a": 9.857, "b": 5.688, "c": 12.046, "beta": 105.77}, "sites": [["Zr", "8f", 0.0483, 0.0827, 0.8957], ["Ti", "8f", 0.1158, 0.417, 0.0963], ["Ti", "8f", 0.2178, 0.4171, 0.4036], ["C", "4c", 0.25, 0.25, 0], ["C", "8f", 0.0865, 0.2599, 0.5], ["S", "4e", 0, 0.5661, 0.25], ["S", "8f", 0.1757, 0.0924, 0.2505]], "relaxed_in": "r²SCAN", "starting_structure": "a calculated one from the Open Quantum Materials Database"}, "values": {"filled_shells": {"Zr 4d": {"electrons_per_atom": 3.0, "centre_eV": null, "lower_mark_eV": null, "upper_mark_eV": -0.7}, "Ti 3d": {"electrons_per_atom": 2.8, "centre_eV": -3.04, "lower_mark_eV": -7.8, "upper_mark_eV": -0.5}, "C 2p": {"electrons_per_atom": 3.4, "centre_eV": -3.58, "lower_mark_eV": -5.1, "upper_mark_eV": -2.7}, "S 3p": {"electrons_per_atom": 4.7, "centre_eV": -5.05, "lower_mark_eV": -6.8, "upper_mark_eV": -2.9}}, "states_at_the_fermi_level_per_eV_per_atom": 0.23, "mean_states_per_eV_per_atom_in_ranges_from_the_fermi_level": {"−1.5 to 0 eV": 0.3, "−0.3 to 0 eV": 0.2, "0 to 0.3 eV": 0.33, "0 to 1.5 eV": 0.55}, "shares_at_the_fermi_level_percent": {"Ti 3d": 70, "Zr 4d": 21, "S 3p": 3, "C 2p": 3, "the rest": 3}, "states_at_the_fermi_level_per_eV_per_atom_of_its_element": {"Zr 4d": 0.29, "Ti 3d": 0.48, "C 2p": 0.025, "S 3p": 0.028}}, "ground_state": {"method": "r²SCAN", "program": "our DFT code", "energy_above_hull_meV_per_atom": 39, "magnetic_order": "none"}, "notes_on_the_results": {"notes": ["Part of Zr 4d lies far down, among the s bands, which pull its lower mark down to −10.2 eV, and can pull its centre too, which comes out at −3.92 eV, so neither is given as a value.", "Within 1.5 eV of the Fermi level the density of states, per eV and atom and averaged over about 0.1 eV, is highest (0.95) at the upper end of that range. Within 1.5 eV of the Fermi level it is lowest (0.20) at −0.15 eV."]}, "run_times": {"this_property": ["Our DFT code, r²SCAN single point with density of states (24 atoms, 192 k-points, 1,176-point k-mesh for the density of states): 88 s on 16 vCPUs (AMD EPYC)."]}}